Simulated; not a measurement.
{"formula": "SiO2", "space_group": "C222_1", "property": "point defect", "of": {"defect": "Si vacancy"}, "method": {"name": "r²SCAN supercell at one k-point, searched from several starting structures in PBEsol, corrected for its size, and set against HSE06's band edges", "program": "VASP 6.6.1, with our DFT code for the band edges and the permittivity, and pydefect 0.10.1 for the correction"}, "notes": ["Charges from +2 to −4 were calculated, in a supercell of 48 atoms whose images lie 9.6 Å apart. There, at one mean-value k-point, away from Γ, VASP relaxed 30 defect structures with PBEsol, and then, with r²SCAN, the best at each charge that the defect held. A relaxation stops, often at its first step in the second functional, once it is predicted to gain under 4 meV more in the first or 8 meV in the second, and that gain is counted. One that runs out of steps may have up to 50 meV left. The size correction (after Kumagai and Oba) uses a static permittivity of 3.8 to 3.9 by axis.", "The remaining notes are on the crystal's structure and ground state.", "The gap in r²SCAN is typically 20 to 30% too narrow, by our tests."], "caution": "Some of these results are doubtful; see the notes after them.", "values": {"stable_charges": null, "transition_levels": null, "formation_energy_with_fermi_level_at_valence_band_top_eV": null, "formation_energy_with_fermi_level_in_mid_gap_eV": null}, "structure": {"cell": {"a": 4.933, "b": 8.82, "c": 8.209}, "sites": [["Si", "8c", 0.0906, 0.1639, 0.4372], ["O", "4a", 0.809, 0, 0], ["O", "4b", 0, 0.1542, 0.25], ["O", "8c", 0.161, 0.2181, 0.9515]], "relaxed_in": "r²SCAN", "starting_structure": "a calculated one from the Materials Project"}, "ground_state": {"method": "r²SCAN", "program": "our DFT code", "energy_above_hull_meV_per_atom": 9, "magnetic_order": "none"}, "notes_on_the_results": {"notes": ["The band edges are HSE06's, by our DFT code, 7.5 eV apart. Aligned by the mean electrostatic potential, HSE06's valence-band top lies 0.88 eV below r²SCAN's, and its conduction-band bottom 0.27 eV above r²SCAN's, whose gap is 6.34 eV with the supercell's settings. Unless it is said below, a deep level stays put while those edges move, so its depth changes by that edge's shift.", "The defect's levels aren't settled, since at a charge of 0, −2 and −4 the whole cell rearranged. Started from the same rearrangement, the perfect supercell gains nothing that matters in PBEsol, so the rearrangement is the defect's own, and reaches too far for this cell.", "The study goes on without counting those runs of the defect, so none of the numbers below is settled. That leaves no calculated state at a charge of −2 and −4, though one there may be stable. It may lie far lower, so any formation energy below may be far too high, and any charge beyond those that were calculated is a guess. As the Fermi level rises through the gap, the defect's charge goes from +2 to +1, then 0, then −1. (+2/+1) lies 0.19 eV above the valence-band top and 7.30 eV below the conduction-band bottom. (+1/0) lies 3.26 eV above the valence-band top and 4.23 eV below the conduction-band bottom. (0/−1) lies 4.52 eV above the valence-band top and 2.97 eV below the conduction-band bottom.", "At a charge of −1, with one unpaired electron and 61% of the atoms' spin on one Si, one O atom nearby moves 2.1 Å, into the empty site, and then has 1 O at 1.42 Å. At a charge of 0, one O atom nearby moves 2.1 Å, into the empty site, and then has 1 O at 1.43 Å. At a charge of +1, with one unpaired electron and 67% of the atoms' spin on one O, one O atom nearby moves 2.7 Å, into the empty site, and then has 2 O at 1.43 to 1.46 Å. At a charge of +2, one O atom nearby moves 2.6 Å, into the empty site, and then has 3 O at 1.46 to 1.55 Å.", "Formation energy, not settled: 10.46 eV with the Fermi level in mid-gap (7.01 eV at the valence-band top and 7.48 eV at the conduction-band bottom), under the conditions of growth that favour the defect most, with a chemical potential, counted from the element at 0 K, of −6.84 eV for Si, in equilibrium with O₂ gas at 1000 K and 1 bar. Under the conditions that favour it least, it costs 6.84 eV more.", "At a charge of +1 the defect can capture an electron from the conduction-band bottom, which frees 4.23 eV. Its luminescence isn't settled, since its levels aren't, so these numbers are only for information. The atoms then move, by 5.8 amu^½ Å in mass-weighted distance, and give 1.05 eV to phonons, so the emission peaks at 3.18 eV. Of that relaxation, 0.44 eV is the correction for the cell's size, mostly for the ions' polarisation beyond it. The motion and its forces are only those within the cell. By the forces that set off that motion, the phonons' mean energy is 107 meV, and so the Huang–Rhys factor is 9.8. That makes the band 0.79 eV wide at half its height in the cold, and 0.80 eV at 300 K. The two states' parabolas cross 2.4 eV up, which is the classical barrier to capture without light. Any error in HSE06's gap passes into these energies.", "At a charge of +2, 0, −2 and −4 at least one starting structure didn't settle, or rearranged the whole cell, and is left out. It didn't settle on every site, so a lower one may have been missed. At a charge of −2 or above, the vacancy's holes can bond the anions around it in many ways. So further starting structures brought those anions together, or moved one towards the empty site. The most promising new structures, if any, were also relaxed in r²SCAN, and count where it finds them clearly lower. A still lower one isn't ruled out. That near the valence-band top, and at so high a charge, (+2/+1) may not lie in the gap at all, given the error of the correction for the cell's size.", "These further numbers aren't settled. States at a charge of 0, −2 and −4 aren't counted, since the whole cell rearranged. If they are counted, then by r²SCAN's own states, at +2, +1, 0, −1, −2 and −4, (0/−2) lies 1.75 eV below the conduction-band bottom, and (−2/−4) lies 0.85 eV below the conduction-band bottom. The formation energy in mid-gap is then 5.24 eV, under the conditions of growth that favour the defect most.", "At a charge of +2 it has in effect become O on Si's site beside a vacancy of O. No barrier to that change was calculated, so a plain vacancy may persist, with other levels. Only the nearest neighbours are listed, so longer bonds may be left out.", "The remaining notes are on the crystal's structure and ground state.", "The crystal's relaxation began in space group P2_1 with 12 atoms in the primitive cell, and ended within 0.03 Å of the higher symmetry of space group C222_1.", "The crystal lies 9 meV per atom above another structure of this formula, a measured one (COD 9005017) in space group P3_221."], "on_the_method": {"known_error": "This sort of defect wasn't checked systematically, but donors' levels deeper than 0.1 eV were 0.4 eV from measured ones on average, and anion vacancies' 0.6 eV; formation energies were 0.5 eV off for Schottky and Frenkel pairs, nearly all in halides, and a like calculation of neutral oxygen vacancies was 0.8 eV off."}}, "run_times": {"this_property": ["Our DFT code, r²SCAN single point, 2 runs (12 atoms): 14 s (48 k-points) and 34 s (256 k-points) on 4 vCPUs (AMD EPYC).", "Our DFT code, HSE06 single point with band energies (12 atoms, 32 k-points, bands at 1 k-point): 30 s on 16 vCPUs (AMD EPYC).", "Our DFT code, r²SCAN single point with band energies (12 atoms, 108 k-points, bands at 4 k-points): 21 s on 4 vCPUs (AMD EPYC).", "Our DFT code, r²SCAN DFPT Γ-point phonons, permittivity and Born charges with their ground state (12 atoms, 48 k-points, further k-points of its own for the field's response): 19 s on 16 vCPUs (AMD EPYC).", "pydefect, finite-size charge corrections, 36 runs: 1 to 4 s each on 4 vCPUs, summing to 81 s.", "Its runs, timed or not, include those on the perfect crystal, and any on an element, but not those behind its hull of competing phases."]}}